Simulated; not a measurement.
{"formula": "Hf2CoRh", "space_group": "P4/mmm", "property": "magnetocrystalline anisotropy and orbital moments", "method": {"name": "r²SCAN with spin–orbit coupling, in the projected form, by second variation, summed by tetrahedra", "program": "dft", "known_error": "On 20 ferromagnetic metals in our tests, given their measured structures and orders, it had the measured easy direction for 16 and the anisotropy constant within a factor of two for 10, but another order can reverse its sign. r²SCAN has no unique form for spins that can tilt. On 60 random magnets with small cells, in the DFT code but with smearing, older PAW data and coarser k-meshes, the spin–orbit part in its multicollinear form, which we trust less, differed from the projected form's by a median of 21%, and had the other sign for 6. In the projected form, second variation came within 10% of self-consistent runs for 56 of the 58 of those that had both."}, "notes": ["With so heavy an element, second variation can be a third off a self-consistent result.", "The anisotropy is for 0 K, and includes the dipolar energy. We haven't tested the orbital moments against measurements.", "The remaining notes are on the crystal's structure and ground state.", "r²SCAN puts the magnetic metals Cr, Fe and Co too low in energy beside many of their compounds, so one that has been made can seem unstable, most of all where that element is among its competing phases.", "r²SCAN can give a metal moments that are too large, or that the real one lacks, and can choose the wrong order."], "structure": {"cell": {"a": 4.533, "c": 3.249}, "sites": [["Hf", "2e", 0, 0.5, 0.5], ["Co", "1a", 0, 0, 0], ["Rh", "1c", 0.5, 0.5, 0]], "relaxed_in": "r²SCAN", "starting_structure": "a calculated one from the Alexandria database"}, "values": {"anisotropy_constant_MJ_per_m3": -0.62, "anisotropy_energy_meV_per_magnetic_atom": -0.26, "easy_plane_at_right_angles_to": "c", "direction_is_clear_of_the_k_point_error": true, "field_that_turns_it_out_of_the_plane_T": 5.9, "spin_magnetisation_T": 0.26, "orbital_moments_μB": {"spins along c": {"Hf": -0.003, "Co": 0.07, "Rh": 0.025}, "spins along a": {"Hf": 0.0, "Co": 0.072, "Rh": 0.014}}}, "ground_state": {"method": "r²SCAN", "program": "dft", "energy_above_hull_meV_per_atom": 38, "magnetic_order": "ferromagnetic"}, "notes_on_the_results": {"notes": ["Spin–orbit coupling is added to the collinear state by second variation. In r²SCAN the spin moments within atomic spheres are Hf −0.05, Co 1.61, Rh 0.22 μB.", "The spins lie in the plane at right angles to c. Along c they cost 0.258 meV per magnetic atom more, so K = −0.62 MJ/m³, to within about 0.17 from the k-points and how they are summed.", "In meV per magnetic atom, the energy along a less that along c is made of −0.236 from spin–orbit coupling in second variation with smearing, −0.027 from removing the smearing and +0.005 from the dipolar fields between the atoms (without a sample's shape). Half the change in each element's spin–orbit energy is Hf −0.231, Co +0.017, Rh −0.051. That splits what two elements cause together equally between them, and would add up to the first part if second order were exact.", "Orbital moments are means over a site's atoms, projected on orthogonalised (Löwdin) atomic orbitals, in second variation, and positive where parallel to the atom's spin.", "As a magnet it has no easy axis, and so no magnetic hardness.", "The dipolar part is summed over the spin density of the run without spin–orbit coupling. It leaves out each atom's field on itself, taking an atom to be all the points that lie nearest to it. With touching spheres as the atoms, it would be +0.004 meV per magnetic atom, in place of +0.005.", "In its projected form, r²SCAN sees the spin density only along the direction that is being tested, so a tilt of the spins away from that direction has no exchange field.", "The finest k-mesh has 13,824 points. The directions' energies are summed on it by tetrahedra, which have no smearing but converge more slowly with the k-mesh. The density, the spin and orbital moments and the elements' shares have a Gaussian smearing of 0.1 eV. The PAW data and the cutoff, of 561 eV, are the defaults of the DFT code."]}, "run_times": {"this_property": ["r²SCAN single point (4 atoms, 512 k-points, spin-polarised): 11 s on 4 vCPUs (Intel Xeon).", "NumPy and SciPy, dipolar sum over the spin density: 1 s on 4 vCPUs (Intel Xeon).", "r²SCAN single point with force-theorem magnetic anisotropy, continued from the converged state, 2 runs (4 atoms, 512 k-points, spin-polarised): 65 s (4,096-point k-mesh for the non-self-consistent bands) and 2.5 min (13,824-point k-mesh for the non-self-consistent bands) on 4 vCPUs (Intel Xeon).", "Together these used 15 vCPU-minutes."]}}